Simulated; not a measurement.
{"material": "amorphous ZrO₂ on GaN", "family": "amorphous insulators on GaN and silicon carbide", "design": {"channel": "GaN", "host": "Zr", "guest": null, "share": 0.3, "nitrogen": 0}, "what": "one cell of amorphous ZrO₂", "formula": "Zr33O66", "method": "Quenched from the melt with the learned potential PET-MAD, which also gave the vibrations, and relaxed with its cell in r²SCAN (our DFT code). The gap with vibrations is from one snapshot, so its difference from the gap at rest is noisy. A gap is at Γ. It passes over one filled level for every 20 anions, and up to as many empty ones that are spread over fewer than ten atoms. The optical permittivity is from r²SCAN in VASP.", "check_against_measurements": {"summary": "Barriers for holes were compared with 18 photoemission values from three groups, mostly of simple oxides on GaN. A change of insulator within one group's values was 0.63 eV off, against 1.03 eV for predicting no change, but among the metal oxides alone it was hardly better than predicting no change. Barriers for electrons failed the same check (1.6 eV off, no better than no change), and oxynitrides, the interface's own dipole and the other properties are unchecked.", "properties": {"barrier for holes": {"bar": "missed, with an error in a change of 0.63 eV, where 0.5 was allowed and predicting no change gives 1.03", "least_change_taken_as_resolved": "0.65 eV"}}, "failed": {"barrier for electrons": "an error in a change of 1.63 eV, against a bar of 0.50 and 1.60 for predicting no change"}}, "known_limit": "Against 12 measured cases on GaN and SiC, ten of this method's conduction edges were within about 0.8 eV, as often high as low. MgO's was about 3 eV too low, and that of an oxide of Al and Ti 1.5 eV too high. So a change in the barrier for electrons between insulators was no better than predicting none.", "caveats": ["By our own rule, a cell is partly crystallised if its cations' strongest Bragg peak is over half a perfect crystal's. Glassy ones have 0.15 to 0.4 of it, and some lie between.", "The hybrid's gaps of these glasses can miss those of real films by about 2 eV either way. Silica's is 9.9 eV against a measured 8.9 (Afanas'ev and Stesmans, 2000), and MgO's barriers on GaN are 2.3 eV for holes and 0.1 for electrons, against a measured 1.2 and 2.8 (Supardan and colleagues, 2019)."], "quench_ps": 13.8, "partly_crystallised": false, "density_g_cm3": 5.24, "optical_permittivity_zz": 4.516, "gap_ev": {"r2scan": 4.245, "hse06": 5.317, "dielectric_dependent_pbe0": 5.815, "dielectric_dependent_pbe0_with_vibrations": 5.437}, "cations": {"Zr": {"anions_around": 6.515, "median_bond_angstrom": 2.126}}, "largest_force_left_ev_angstrom": 0.037, "structure_from_learned_potential": {"lattice_angstrom": [[10.925, 0.0, 0.0], [0.0, 10.925, 0.0], [0.0, 0.0, 10.925]], "sites_fractional": [["O", 0.2927, 0.3724, 0.6931], ["Zr", 0.9583, 0.9628, 0.8764], ["Zr", 0.3725, 0.5263, 0.6101], ["O", 0.7311, 0.3441, 0.5287], ["O", 0.917, 0.1636, 0.5351], ["O", 0.7998, 0.9108, 0.768], ["O", 0.6811, 0.7618, 0.309], ["Zr", 0.193, 0.1312, 0.9855], ["O", 0.9398, 0.9177, 0.5122], ["O", 0.6164, 0.7046, 0.8413], ["Zr", 0.65, 0.5885, 0.6999], ["O", 0.5225, 0.9967, 0.2311], ["O", 0.4861, 0.8994, 0.4965], ["O", 0.8037, 0.6587, 0.1147], ["O", 0.1153, 0.922, 0.993], ["Zr", 0.0339, 0.395, 0.3769], ["O", 0.1821, 0.7773, 0.3179], ["O", 0.1567, 0.2045, 0.8147], ["Zr", 0.8923, 0.0645, 0.3753], ["O", 0.4724, 0.533, 0.7698], ["O", 0.938, 0.888, 0.2646], ["Zr", 0.5832, 0.3704, 0.4285], ["O", 0.5375, 0.5236, 0.0471], ["O", 0.1346, 0.3158, 0.0277], ["Zr", 0.6276, 0.6137, 0.1827], ["O", 0.2245, 0.8621, 0.5828], ["O", 0.0719, 0.7134, 0.0988], ["O", 0.324, 0.7342, 0.0738], ["Zr", 0.9632, 0.2577, 0.1039], ["O", 0.0304, 0.3941, 0.7833], ["Zr", 0.8553, 0.798, 0.6261], ["Zr", 0.7301, 0.1859, 0.6124], ["O", 0.2819, 0.9615, 0.2041], ["O", 0.7875, 0.2024, 0.0618], ["O", 0.5327, 0.9404, 0.7858], ["O", 0.9902, 0.1241, 0.9594], ["O", 0.5803, 0.2249, 0.2991], ["Zr", 0.5376, 0.7253, 0.4506], ["O", 0.5696, 0.7837, 0.0513], ["O", 0.0769, 0.5757, 0.9008], ["O", 0.7583, 0.0312, 0.238], ["Zr", 0.451, 0.6401, 0.9258], ["Zr", 0.0093, 0.5556, 0.6973], ["O", 0.568, 0.2688, 0.0097], ["O", 0.5424, 0.1975, 0.5431], ["Zr", 0.5407, 0.0577, 0.4096], ["Zr", 0.1981, 0.386, 0.8634], ["O", 0.3448, 0.4612, 0.2091], ["Zr", 0.2402, 0.1438, 0.2839], ["Zr", 0.395, 0.8748, 0.6799], ["O", 0.0997, 0.1085, 0.154], ["Zr", 0.4086, 0.3675, 0.0641], ["O", 0.0032, 0.4142, 0.5603], ["O", 0.0937, 0.031, 0.3707], ["Zr", 0.1593, 0.698, 0.4855], ["O", 0.3198, 0.5006, 0.955], ["O", 0.327, 0.768, 0.8328], ["O", 0.1744, 0.2973, 0.3519], ["O", 0.0228, 0.0379, 0.7195], ["O", 0.1642, 0.1744, 0.57], ["Zr", 0.6635, 0.8734, 0.8975], ["Zr", 0.1097, 0.8915, 0.1917], ["O", 0.9871, 0.4468, 0.1956], ["Zr", 0.4236, 0.9089, 0.0979], ["O", 0.719, 0.0504, 0.4776], ["Zr", 0.4745, 0.1208, 0.8627], ["O", 0.9882, 0.6801, 0.5497], ["Zr", 0.9541, 0.5605, 0.0605], ["Zr", 0.1599, 0.7452, 0.9255], ["O", 0.3737, 0.0827, 0.7027], ["Zr", 0.2962, 0.6248, 0.2527], ["Zr", 0.0195, 0.2378, 0.6847], ["Zr", 0.1035, 0.9988, 0.5565], ["O", 0.3448, 0.0116, 0.962], ["O", 0.697, 0.7408, 0.5668], ["O", 0.8465, 0.2264, 0.7611], ["O", 0.9272, 0.2327, 0.2911], ["Zr", 0.3433, 0.224, 0.5832], ["O", 0.3449, 0.642, 0.4489], ["O", 0.3487, 0.2583, 0.9145], ["Zr", 0.7385, 0.3045, 0.8957], ["O", 0.5782, 0.0202, 0.0008], ["O", 0.842, 0.6307, 0.7277], ["O", 0.6471, 0.4771, 0.2915], ["O", 0.4032, 0.3817, 0.4886], ["Zr", 0.7842, 0.8523, 0.1855], ["O", 0.4625, 0.7152, 0.6329], ["O", 0.8194, 0.9013, 0.006], ["O", 0.4721, 0.6866, 0.2699], ["O", 0.0313, 0.7982, 0.8019], ["O", 0.1945, 0.5966, 0.6485], ["O", 0.5657, 0.5417, 0.5305], ["O", 0.3571, 0.1102, 0.4261], ["Zr", 0.6336, 0.1414, 0.1423], ["O", 0.3384, 0.2056, 0.1413], ["O", 0.1396, 0.5503, 0.3679], ["O", 0.6245, 0.1881, 0.78], ["O", 0.6978, 0.4439, 0.7964], ["O", 0.8781, 0.4051, 0.9874]]}, "structure_after_r2scan": {"lattice_angstrom": [[11.045, -0.127, 0.355], [-0.127, 10.711, -0.148], [0.355, -0.148, 10.907]], "sites_fractional": [["O", 0.2984, 0.376, 0.6987], ["Zr", 0.9596, 0.941, 0.8867], ["Zr", 0.3714, 0.5276, 0.5966], ["O", 0.7205, 0.3997, 0.5155], ["O", 0.9241, 0.2439, 0.5404], ["O", 0.8046, 0.897, 0.7781], ["O", 0.6772, 0.7459, 0.2867], ["Zr", 0.1926, 0.1205, 0.9871], ["O", 0.9115, 0.9601, 0.5285], ["O", 0.6357, 0.6865, 0.8048], ["Zr", 0.6738, 0.5573, 0.6491], ["O", 0.5232, 0.9933, 0.2476], ["O", 0.5065, 0.9103, 0.5114], ["O", 0.777, 0.6405, 0.0912], ["O", 0.1203, 0.9196, 0.9912], ["Zr", 0.0045, 0.3892, 0.3863], ["O", 0.1651, 0.7854, 0.3481], ["O", 0.1594, 0.2013, 0.8185], ["Zr", 0.8863, 0.0655, 0.3785], ["O", 0.5004, 0.5059, 0.7278], ["O", 0.9399, 0.892, 0.2901], ["Zr", 0.572, 0.3773, 0.411], ["O", 0.5705, 0.4941, 0.9927], ["O", 0.1278, 0.3143, 0.0309], ["Zr", 0.5926, 0.6096, 0.1595], ["O", 0.2452, 0.8686, 0.5966], ["O", 0.0039, 0.7359, 0.1172], ["O", 0.26, 0.756, 0.1105], ["Zr", 0.9602, 0.2506, 0.1039], ["O", 0.0445, 0.3985, 0.7535], ["Zr", 0.8419, 0.8099, 0.6163], ["Zr", 0.7335, 0.2428, 0.6216], ["O", 0.2844, 0.9742, 0.2253], ["O", 0.7891, 0.1992, 0.0537], ["O", 0.5395, 0.9299, 0.7949], ["O", 0.9934, 0.1097, 0.966], ["O", 0.5998, 0.219, 0.2989], ["Zr", 0.5371, 0.7367, 0.4392], ["O", 0.5297, 0.7495, 0.0212], ["O", 0.0889, 0.5612, 0.9276], ["O", 0.7646, 0.0124, 0.2416], ["Zr", 0.4745, 0.6109, 0.8842], ["Zr", 0.0165, 0.5836, 0.725], ["O", 0.5671, 0.2427, 0.016], ["O", 0.5451, 0.2246, 0.5512], ["Zr", 0.5502, 0.0725, 0.4233], ["Zr", 0.1943, 0.386, 0.8666], ["O", 0.4059, 0.5134, 0.1776], ["Zr", 0.2407, 0.1555, 0.3043], ["Zr", 0.3955, 0.8739, 0.6862], ["O", 0.1085, 0.1115, 0.1608], ["Zr", 0.4221, 0.3616, 0.0556], ["O", 0.0095, 0.5178, 0.5314], ["O", 0.0935, 0.0324, 0.3778], ["Zr", 0.1415, 0.655, 0.4829], ["O", 0.3315, 0.4945, 0.945], ["O", 0.3332, 0.7494, 0.8447], ["O", 0.1495, 0.3, 0.3778], ["O", 0.0256, 0.0117, 0.7256], ["O", 0.1671, 0.1468, 0.5806], ["Zr", 0.6595, 0.8511, 0.897], ["Zr", 0.1151, 0.8925, 0.2126], ["O", 0.9596, 0.4407, 0.2046], ["Zr", 0.4243, 0.9004, 0.1241], ["O", 0.7264, 0.0957, 0.4859], ["Zr", 0.4836, 0.1065, 0.8759], ["O", 0.0212, 0.7653, 0.5811], ["Zr", 0.9391, 0.554, 0.0698], ["Zr", 0.1726, 0.74, 0.9436], ["O", 0.386, 0.079, 0.7153], ["Zr", 0.291, 0.6345, 0.2531], ["Zr", 0.0171, 0.2115, 0.7028], ["Zr", 0.1032, 0.9618, 0.551], ["O", 0.3479, 0.0069, 0.9855], ["O", 0.7014, 0.7326, 0.5385], ["O", 0.8445, 0.2077, 0.776], ["O", 0.9192, 0.229, 0.29], ["Zr", 0.3397, 0.2165, 0.6015], ["O", 0.3318, 0.6339, 0.439], ["O", 0.3489, 0.247, 0.9223], ["Zr", 0.7297, 0.3096, 0.9042], ["O", 0.5778, 0.9962, 0.014], ["O", 0.8464, 0.6305, 0.694], ["O", 0.6257, 0.4706, 0.2587], ["O", 0.3921, 0.3769, 0.478], ["Zr", 0.8178, 0.8202, 0.1815], ["O", 0.4525, 0.7121, 0.6226], ["O", 0.8085, 0.8902, 0.0107], ["O", 0.4558, 0.7406, 0.2602], ["O", 0.0303, 0.7626, 0.8312], ["O", 0.1967, 0.5982, 0.6545], ["O", 0.5528, 0.5538, 0.4943], ["O", 0.3682, 0.1216, 0.4305], ["Zr", 0.6485, 0.1165, 0.1466], ["O", 0.343, 0.2415, 0.1737], ["O", 0.1399, 0.5427, 0.3245], ["O", 0.6225, 0.1932, 0.7834], ["O", 0.7265, 0.4128, 0.7509], ["O", 0.8781, 0.403, 0.9763]]}, "run_times": ["r²SCAN and HSE06 on the channel's crystal in our DFT code (4 atoms): 11 s on 16 vCPUs (Intel Xeon).", "melt, quench and vibrations of the glass with PET-MAD, 6 runs (99 atoms): 888 to 1,535 s each on 4 vCPUs (AMD EPYC, Intel Xeon).", "r²SCAN relaxation of the glass in our DFT code, 6 runs (99 atoms): 70 to 394 s each on 16 vCPUs (AMD EPYC, Intel Xeon).", "levels of the glass in our DFT code, once with HSE06 and twice with dielectric-dependent PBE0, 6 runs (99 atoms): 195 to 486 s each on 16 vCPUs (AMD EPYC, Intel Xeon).", "melt and quench of the insulator on the channel with PET-MAD, 10 runs (282 atoms): 648 to 3,246 s each on 16 vCPUs (AMD EPYC, Intel Xeon).", "r²SCAN relaxation of the stack in our DFT code, 10 runs (372 atoms): 278 to 646 s each on 16 vCPUs (AMD EPYC, Intel Xeon)."]}